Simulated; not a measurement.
{"formula": "Sr4RhZn3", "space_group": "Pmm2", "property": "optical response and colour of a metal", "method": {"name": "r²SCAN", "program": "dft", "known_error": "In our tests on 21 metals, its reflectance near 633 nm missed the measured one by 4 percentage points in the median, but by 19 to 28 in copper, TiN and AuAl₂, and in an earlier test by 38 in VN."}, "notes": ["The spectrum is that of independent particles, without local fields or spin–orbit coupling. The free electrons' damping isn't calculated, but taken as 0.1 eV. The transitions between bands are smeared by 0.1 eV, and their lifetimes, which would smooth peaks and dips, are left out.", "A reflectance is a flat surface's at normal incidence, and the colour is that of its mirror reflection in daylight. They and ε are means over polarisations. The film is free-standing and has that mean ε, and the sunlight is AM1.5G. The sphere is far smaller than the wavelength, and a value for a range is a mean over photon energy. The dip is the lowest clear local minimum from 390 to 750 nm, and its place is only rough.", "The lowest plasmon is taken as the first energy at which ε₁ rises through zero with an ε₂ under 2, or under 5 if that zero is sharp. The strongest peak of energy loss can lie far higher."], "values": {"unscreened_plasma_energy_of_free_electrons_eV": 3.18, "least_unscreened_plasma_energy_over_polarisations_eV": 1.86, "polarisation_of_plasmon_and_onset": "along a", "lowest_plasmon_eV": 6.97, "interband_onset_eV": null, "reflectance_percent": {"450 nm": 50, "550 nm": 57, "633 nm": 57, "650 nm": 58}, "permittivity_at_633_nm": {"ε1": -5.5, "ε2": 11}, "dip_in_reflectance": {"wavelength_nm": 440, "reflectance_percent": 49}, "interband_ε2": {"0.5 eV": 62, "0.75 eV": 40, "1 eV": 30, "1.25 eV": 18, "1.5 eV": 12, "2 eV": 11, "3 eV": 6.6, "5 eV": 2.9}, "plasmonic_quality_−ε1/ε2_at_633_nm": 0.5, "colour_CIELAB": {"L*": 80, "a*": -2, "b*": 5, "C*": 6}, "sunlight_absorbed_by_an_opaque_piece_percent": 38, "daylight_through_a_10_nm_film_percent": 40, "width_of_hyperbolic_range_eV": 0.0, "absorption_of_a_small_sphere_in_water_um2_per_um3": {"400 to 700 nm": 30, "700 to 1350 nm": 7.4}, "mean_interband_ε2_from_800_to_2500_nm": 30}, "structure": {"cell": {"a": 4.446, "b": 4.582, "c": 11.69}, "sites": [["Sr", "1a", 0, 0, 0], ["Sr", "1b", 0, 0.5, 0.4675], ["Sr", "1c", 0.5, 0, 0.6971], ["Sr", "1d", 0.5, 0.5, 0.2031], ["Rh", "1a", 0, 0, 0.2901], ["Zn", "1b", 0, 0.5, 0.7896], ["Zn", "1c", 0.5, 0, 0.3913], ["Zn", "1d", 0.5, 0.5, 0.8993]], "relaxed_in": "r²SCAN", "starting_structure": "a calculated one from the Alexandria database"}, "ground_state": {"method": "r²SCAN", "program": "dft", "energy_above_hull_meV_per_atom": 25, "magnetic_order": "none"}, "notes_on_the_results": {"notes": ["The free electrons' plasma energy is 3.18 eV (4.2 along a, 3.0 along b and 1.9 along c). The plasmon is given for light polarised along a, where the crystal conducts best. With the transitions between bands, the lowest plasmon lies at 6.97 eV, where that polarisation's ε₁ rises through zero and ε₂, with the free electrons' part, is 1.6. By axis, the lowest plasmons are: 6.97 eV along a, none under 8 eV (a zero at 4.32 eV is too damped) along b and none under 8 eV (a zero at 0.16 eV is too damped) along c.", "Up to 8 eV, the mean ε₂ of the transitions between bands has a local peak of 3.0 at 5.0 eV. For light polarised along a, the ε₂ of the transitions between bands is already over 1 at 0.3 eV, the lowest energy that is looked at, so no onset is given. A clear window, in which it stays under 1 just above the plasmon, is looked for only where the plasmon lies under 5 eV.", "At 633 nm, by axis, ε is −11 + 8.5i along a, −1.8 + 10i along b and −3.9 + 14i along c. Depending on the polarisation, it reflects 72% along a, 47% along b and 54% along c, a contrast of 25 points.", "Between 0.5 and 5 eV, a small sphere of it in water absorbs with its most prominent peak at 3.88 eV, where its cross-section for each volume is 127 μm² per μm³ and ε is −2.6 + 2.0i for the polarisation that absorbs most. The sphere's plasmon needs ε₁ near −3.5 and a small ε₂.", "From 4.33 eV to 6.11 eV, ε₁ is negative for one polarisation and positive for another, and that is the widest of several such stretches. But to count as hyperbolic it has to be larger in size than ε₂ in both, and no such range is 0.05 eV wide. Within that stretch it comes nearest at 4.62 eV, where ε is −0.70 + 1.9i along a, 0.89 + 2.5i along b and −0.64 + 2.4i along c."]}, "run_times": {"this_property": ["r²SCAN single point with independent-particle optics (8 atoms, 240 k-points, 60-point k-mesh for the optics, 138 bands, k·p interpolation between the k-points): 88 s on 4 vCPUs (AMD EPYC)."]}}